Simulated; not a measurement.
{"formula": "Sc0.492Y0.508N", "space_group": "Fm-3m", "property": "random alloy", "of": {"alloy": "Sc1-xYxN", "x": 0.508}, "method": {"name": "r²SCAN on a special quasirandom cell of 130 atoms, at 0 K and without the entropy of mixing; the gap is HSE06's without spin–orbit coupling, self-consistent on one k-point, plus what a dense mesh adds in the end members, and with degenerate band edges averaged", "program": "The DFT code, and icet 4.0 for the arrangement", "known_error": "In our tests on 150 semiconductors to which it gave 1 to 4 eV, HSE06 missed the measured gap by 0.3 eV on average, and was up to about 1 eV too narrow in ionic ones; in 15 alloys, mostly of tetrahedral semiconductors, its bowing was 0.2 eV off on average."}, "notes": ["The distances are means over each shared site's 6 nearest atoms.", "The formation energy is relative to hcp Sc (ferromagnetic in r²SCAN, unlike the real metal; the moments lower it by about 40 meV per atom), hcp Y (ferromagnetic in r²SCAN, unlike the real metal; the moments lower it by about 40 meV per atom) and N₂ molecules.", "Our list of phases has no other structure of this formula, so none was compared."], "structure": {"cell": {"a": 4.713}, "sites": [[{"Sc": 0.492, "Y": 0.508}, "4a", 0, 0, 0], ["N", "4b", 0.5, 0.5, 0.5]], "relaxed_in": "r²SCAN", "starting_structure": "one between the relaxed ScN and YN, both begun in the structure of ScN, which is a measured one from the Crystallography Open Database"}, "values": {"band_gap_eV": 1.04, "band_gap_with_spin_orbit_eV": 1.03, "gap_type": "indirect", "valence_top_at": "Γ", "conduction_bottom_at": "X", "least_direct_gap_at_the_points_calculated_eV": 1.71, "bowing_at_this_x_eV": -0.15, "end_members_gaps_in_this_structure_eV": {"ScN": 0.92, "YN": 1.1}, "mixing_energy_meV_per_atom": 66.1, "interaction_parameter_eV_per_shared_site": 0.529, "formation_energy_eV_per_atom": -2.002, "density_g_per_cm3": 5.16, "volume_Å3_per_atom": 13.09, "volume_above_vegards_law_percent": 0.8, "mean_nearest_neighbour_distances_Å": {"Sc–N": 2.32, "Y–N": 2.39}}, "ground_state": {"method": "r²SCAN", "program": "dft", "energy_above_hull_meV_per_atom": 66}, "notes_on_the_results": {"notes": ["The structure is the supercell's average, in ScN's symmetry, and the atoms lie up to 0.14 Å from its sites. A learned potential took the relaxation's first steps, and DFT finished it."]}, "run_times": {"this_property": ["r²SCAN single point, 10 runs (2 atoms): from 2 s (7×7×7 k-mesh, spin-polarised) to 6 s (520 k-points) on 4 vCPUs (AMD EPYC), summing to 34 s.", "r²SCAN relaxation, 2 runs (2 atoms, 9×9×9 k-mesh, 4 steps): 2 to 5 s each on 4 vCPUs (AMD EPYC).", "r²SCAN relaxation (130 atoms, 2×2×2 k-mesh, 4 steps): 93 s on 16 vCPUs (AMD EPYC).", "r²SCAN single point with band energies, 6 runs (2 atoms): from 2 s (10×10×10 k-mesh, bands at 12 k-points) to 4 s (65 k-points, bands at 2 k-points) on 4 vCPUs (AMD EPYC), summing to 21 s.", "r²SCAN single point with band energies (130 atoms, 1 k-point, bands at 4 k-points): 30 s on 16 vCPUs (AMD EPYC).", "The learned potential PET-MAD, first guess at the structure, which DFT may not use (2 atoms): 16 s on 4 vCPUs (AMD EPYC).", "The learned potential PET-MAD, relaxations of the shaken end members, with the choice of their supercell (130 atoms): 33 s on 4 vCPUs (Intel Xeon).", "HSE06 single point with band energies, 4 runs (2 atoms, bands at 2 k-points): from 5 s to 10 s (both of those: 65 k-points) on 16 vCPUs (AMD EPYC), summing to 33 s.", "icet and the learned potential PET-MAD, search for a special quasirandom structure, and its relaxation to start DFT from (130 atoms): 33 s on 4 vCPUs (Intel Xeon).", "r²SCAN+SOC single point with band energies, 2 runs (2 atoms, 65 k-points, bands at 2 k-points): 5 to 6 s each on 4 vCPUs (AMD EPYC).", "HSE06 single point with unfolded bands (130 atoms, 1 k-point, bands at 2 k-points): 34 min on 16 vCPUs (AMD EPYC).", "Together these used 10 vCPU-hours.", "Its runs, timed or not, include those on its pure end members."]}}